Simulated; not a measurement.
{"formula": "KCaBiBr6", "space_group": "P-31c", "property": "spin–orbit splittings at the band edges", "method": {"name": "r²SCAN with spin–orbit coupling", "program": "dft", "known_error": "In our tests on 11 semiconductors with no atom heavier than tellurium, r²SCAN's split-off energies were typically 5% under the measured ones (in Carrier and Wei, arXiv:cond-mat/0403409), while its gaps are usually too narrow, and its spin splittings have had only one test against measurement (Sakano et al., arXiv:1205.3005)."}, "notes": ["The bands, and so the gap, were made self-consistent with spin–orbit coupling, with no atom moved.", "The crystal has an inversion, which with time reversal keeps every level twofold, so no band's spins are split.", "Coordinates of k are in the reciprocal axes of the conventional cell.", "The remaining notes are on the crystal's structure and ground state.", "Without spin–orbit coupling, the gap in r²SCAN+rVV10 of a compound of Pb, Bi or Po can be far wider than the real one, as it is in PbTe and Bi₂Te₃.", "With spin–orbit coupling a gap in r²SCAN+rVV10 is usually too narrow, so it needn't be nearer the real one than the gap without."], "structure": {"cell": {"a": 7.405, "c": 13.675}, "sites": [["K", "2b", 0, 0, 0], ["Ca", "2c", "1/3", "2/3", 0.25], ["Bi", "2d", "2/3", "1/3", 0.25], ["Br", "12i", 0.0017, 0.3671, 0.6293]], "relaxed_in": "r²SCAN+rVV10", "starting_structure": "a calculated one from the Alexandria database"}, "values": {"r²SCAN_gap_without_the_coupling_eV": 4.16, "r²SCAN_gap_with_the_coupling_eV": 2.98, "valence_top_at": "near k = (0.25, 0.17, 0)", "conduction_bottom_at": "near k = (0.33, 0.33, 0.33)", "valence_spin_splitting_meV": 0, "valence_spin_splitting_coefficient_α_eV_Å": 0, "conduction_spin_splitting_meV": 0, "conduction_spin_splitting_coefficient_α_eV_Å": 0}, "ground_state": {"method": "r²SCAN+rVV10", "program": "dft", "energy_above_hull_meV_per_atom": 13, "magnetic_order": "none"}, "notes_on_the_results": {"notes": ["Without the coupling, neither edge is a threefold level that lies clear of the other bands, so no split-off energy is given."]}, "run_times": {"this_property": ["r²SCAN single point, 2 runs (18 atoms): 15 s (18 k-points) and 23 s (75 k-points) on 4 vCPUs (Intel Xeon).", "r²SCAN single point with band energies, 3 runs (18 atoms, 18 k-points): from 7 s (bands at 21 k-points) to 18 s (bands at 29 k-points) on 16 vCPUs, summing to 39 s.", "r²SCAN+SOC single point with band energies (18 atoms, 18 k-points, with a search for the band edges over many further k-points): 11 s on 16 vCPUs (AMD EPYC).", "Together these used 16 vCPU-minutes."]}}